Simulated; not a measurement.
{"material": "an amorphous solid of 43.1% SiO₂, 56.9% PbO by moles", "nominal_atomic_percent": {"O": 58.86, "Pb": 23.41, "Si": 17.73}, "how_its_cells_were_made": "The learned potential PET-MAD-S 1.6 cooled 6 melts of about 101 atoms (starting temperature 3800 to 4200 K) at 83 to 91 K/ps, with its pressure corrected to DFT's, to 45% of their starting temperature, and then to 300 K in a few ps. VASP, in r²SCAN+rVV10 without spin, then relaxed each glass's atoms and volume at 0 K. Springs kept the hot anions from pairing. So fast a quench leaves more disorder than a real glass has, and the composition may really crystallise or unmix.", "cell": "Number 4 of 6. One cell's values scatter about the glass's.", "atoms_in_the_cell": {"O": 60, "Pb": 24, "Si": 18}, "structure": {"method": "A learned potential's quench, last relaxed in r²SCAN+rVV10 by our DFT code.", "cubic_cell_side_angstrom": 12.094, "positions_angstrom": {"O": [[1.94, 7.48, 9.15], [1.52, 11.98, 11.65], [1.12, 4.97, 9.29], [6.1, 10.3, 1.19], [11.25, 7.39, 3.95], [11.84, 5.04, 2.64], [8.67, 1.76, 10.22], [8.37, 0.92, 1.55], [2.84, 2.71, 8.06], [9.8, 11.14, 6.7], [7.73, 7.13, 8.39], [7.24, 4.83, 9.68], [1.47, 5.99, 4.39], [4.18, 1.37, 5.01], [7.72, 7.45, 4.51], [5.64, 11.94, 3.59], [2.67, 11.11, 4.43], [2.72, 0.2, 7.37], [10.8, 10.29, 4.41], [3.52, 8.07, 7.15], [0.19, 11.6, 6.02], [7.24, 9.24, 9.92], [3.33, 0.87, 9.9], [7.35, 5.25, 3.08], [9.71, 8.84, 8.93], [1.05, 6.97, 6.75], [4.16, 11.38, 11.83], [11.98, 9.49, 10.15], [0.21, 4.5, 6.21], [7.97, 12.0, 8.38], [10.32, 3.8, 9.53], [8.52, 11.09, 11.74], [7.33, 3.45, 5.09], [8.92, 3.22, 2.96], [6.15, 7.56, 2.32], [3.62, 6.08, 1.48], [1.13, 6.71, 11.41], [2.6, 10.39, 9.98], [10.27, 0.88, 4.79], [1.16, 7.17, 2.14], [7.79, 9.55, 7.34], [5.12, 1.15, 7.92], [10.69, 11.69, 1.03], [5.45, 6.87, 9.79], [4.41, 8.74, 11.95], [10.07, 8.24, 11.5], [1.09, 11.21, 2.33], [9.48, 3.59, 11.96], [3.53, 10.13, 2.01], [8.77, 10.42, 2.17], [7.3, 11.69, 5.85], [11.41, 6.97, 9.52], [3.32, 0.68, 2.55], [5.32, 6.27, 4.44], [11.17, 1.65, 10.94], [2.87, 5.08, 6.44], [5.8, 5.58, 7.49], [9.53, 4.96, 4.77], [1.25, 9.42, 7.38], [5.34, 2.5, 2.96]], "Pb": [[3.35, 7.46, 3.14], [3.54, 4.8, 8.52], [0.79, 11.19, 8.59], [0.95, 9.58, 5.08], [1.42, 9.16, 11.77], [11.21, 3.46, 4.12], [9.72, 7.08, 5.56], [4.82, 9.04, 9.59], [8.06, 1.12, 4.05], [1.87, 1.1, 5.46], [5.59, 7.53, 6.34], [5.07, 3.79, 4.95], [5.42, 6.56, 0.33], [7.27, 2.08, 8.33], [7.62, 2.92, 1.04], [0.24, 1.1, 0.86], [9.23, 5.5, 10.63], [4.94, 11.53, 6.06], [11.13, 9.71, 2.26], [1.62, 5.2, 0.87], [6.79, 9.95, 3.28], [9.72, 11.81, 9.98], [0.15, 3.27, 8.23], [7.93, 8.93, 0.01]], "Si": [[2.61, 11.3, 2.8], [9.95, 2.67, 10.69], [3.54, 1.28, 8.32], [9.05, 11.64, 1.09], [0.84, 6.46, 9.84], [1.41, 5.56, 5.98], [8.11, 8.69, 8.69], [8.26, 4.26, 4.03], [10.79, 8.41, 10.09], [10.75, 11.58, 5.42], [2.0, 8.0, 7.6], [6.67, 6.66, 3.56], [4.59, 10.14, 0.72], [8.21, 11.12, 7.04], [0.26, 6.43, 3.28], [4.66, 1.12, 3.42], [2.9, 11.74, 10.86], [6.53, 6.04, 8.88]]}}, "density": {"method": "The volume that VASP's r²SCAN+rVV10 gave after the learned potential's quench.", "known_error": "It was 4% from the measured density (root mean square) in 45 oxide glasses and dense films.", "g_per_cm3": 6.04}, "thermal_conductivity": {"method": "Calculated by the harmonic theory of Allen and Feldman, in r²SCAN+rVV10 without spin, by our plane-wave PAW DFT code. That relaxed the cell's atoms again at its volume, to 0.003 eV/Å, and found its force constants by perturbation theory, at 500 eV and Γ. They were interpolated to 4×4×4 wavevectors, with the long-ranged forces of the Born charges. A mode's diffusivity sums its couplings to the others by the heat flux, and we gave that sum's delta function a Gaussian's standard deviation of 0.98 meV, which is four spacings of the lower half of the modes. The modes have Bose–Einstein statistics, and the structure is frozen at every temperature. Anharmonicity, the long free paths of sound waves, any electrons' heat and a film's interfaces are left out.", "known_error": "It usually reads low, and it failed its check on films. For about 55 bulk oxide glasses at room temperature, it gave a median 0.8 of the measured value, and 0.65 to 1.1 for eight in ten. About a quarter of those were measured as diffusivities, which we multiplied by our own heat capacities. For 19 oxide and nitride films the median was 0.8 too, but that range was 0.5 to 1.6, and it predicted the changes between one laboratory's films no better than assuming none. In–Zn and In–Ga–Zn oxides read 0.45 to 0.75, and no oxide of Hf or Zr could be checked. Other temperatures are nearly unchecked, and the cold values can be much lower still, as Si₃N₄'s was at 100 K.", "cautions": ["Some of these results are doubtful; see the notes after them."], "at_300_k_w_per_m_k": 0.379, "along_x_y_and_z_at_300_k_w_per_m_k": [0.432, 0.34, 0.366], "by_temperature_w_per_m_k": {"100 K": 0.232, "150 K": 0.289, "200 K": 0.329, "250 K": 0.358, "300 K": 0.379, "400 K": 0.408, "500 K": 0.425, "600 K": 0.436}, "notes_on_the_results": {"cautions": ["In this cell, some interpolated modes away from Γ are imaginary, and are left out."]}}, "dielectric_response": {"method": "Perturbation theory in r²SCAN+rVV10 by our DFT code, on a shifted 2×2×2 mesh, with the ions' part from the harmonic modes at Γ. One soft mode can dominate that part in a cell.", "known_error": "These weren't themselves checked against measurements. In 356 oxide cells both constants were a median 2% above those of a method in VASP, whose static constant erred by about 25% against measured oxides. That one was 1.6 to 1.8 times too high for five of nine films with much La or Zr, and only 0.4 to 0.6 of the four highest measured constants, those of Nb₂O₅, SrTa₂O₆, LaLuO₃ and a bismuth borate.", "electronic_dielectric_constant": 3.61, "static_dielectric_constant": 17.4, "mean_born_charges_e": {"O": -2.11, "Pb": 2.86, "Si": 3.21}}, "run_times": ["r²SCAN+rVV10 relaxation, perturbation theory with a field and Allen–Feldman sums in our DFT code (102 atoms): 869 s on 16 vCPUs (AMD EPYC)."]}